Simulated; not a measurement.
{"formula": "Ba4Ti11O26", "space_group": "P1", "property": "band gap", "method": {"name": "HSE06, without phonons or spin–orbit coupling, but for the values that name the coupling", "program": "dft"}, "notes": ["Whether the gap is direct is left open, since the calculated cell is nearly 2 copies of a smaller one, whose bands it folds together."], "caution": "The crystal's structure or ground state is in some doubt; see the notes after the results.", "values": {"band_gap_eV": 4.46, "gap_type": null, "least_direct_gap_eV": null, "band_gap_with_spin_orbit_eV": 4.45}, "structure": {"cell": {"a": 7.769, "b": 7.886, "c": 9.938, "alpha": 91.8, "beta": 113.01, "gamma": 104.22}, "sites": [["Ba", "1a", 0, 0, 0], ["Ba", "1a", 0.1627, 0.798, 0.4339], ["Ba", "1a", 0.5135, 0.9904, 0.0004], ["Ba", "1a", 0.6832, 0.7987, 0.4357], ["Ti", "1a", 0.041, 0.5591, 0.7904], ["Ti", "1a", 0.1557, 0.2394, 0.6748], ["Ti", "1a", 0.2349, 0.6603, 0.127], ["Ti", "1a", 0.3424, 0.4285, 0.4612], ["Ti", "1a", 0.3741, 0.3995, 0.0114], ["Ti", "1a", 0.4549, 0.1422, 0.3256], ["Ti", "1a", 0.5479, 0.5709, 0.7954], ["Ti", "1a", 0.6503, 0.2376, 0.6721], ["Ti", "1a", 0.843, 0.4253, 0.4583], ["Ti", "1a", 0.8507, 0.4028, 0.0109], ["Ti", "1a", 0.9528, 0.1406, 0.3227], ["O", "1a", 0.0328, 0.0519, 0.5282], ["O", "1a", 0.0934, 0.3872, 0.4763], ["O", "1a", 0.1059, 0.4229, 0.9874], ["O", "1a", 0.1617, 0.7554, 0.9326], ["O", "1a", 0.2218, 0.1618, 0.8493], ["O", "1a", 0.2239, 0.1773, 0.3409], ["O", "1a", 0.2826, 0.4999, 0.803], ["O", "1a", 0.3049, 0.5651, 0.3143], ["O", "1a", 0.3487, 0.9048, 0.2291], ["O", "1a", 0.3955, 0.2408, 0.1456], ["O", "1a", 0.4095, 0.3001, 0.6545], ["O", "1a", 0.4582, 0.6211, 0.115], ["O", "1a", 0.4684, 0.6308, 0.6014], ["O", "1a", 0.5314, 0.0482, 0.524], ["O", "1a", 0.5847, 0.3776, 0.4704], ["O", "1a", 0.5935, 0.4145, 0.9676], ["O", "1a", 0.6493, 0.78, 0.89], ["O", "1a", 0.7216, 0.1649, 0.8478], ["O", "1a", 0.7217, 0.1772, 0.3461], ["O", "1a", 0.7829, 0.4999, 0.8015], ["O", "1a", 0.812, 0.5632, 0.3306], ["O", "1a", 0.8547, 0.9266, 0.2346], ["O", "1a", 0.8853, 0.2496, 0.1446], ["O", "1a", 0.9158, 0.3058, 0.6661], ["O", "1a", 0.973, 0.6416, 0.6161], ["O", "1a", 0.982, 0.6253, 0.115]], "relaxed_in": "r²SCAN", "starting_structure": "a calculated one from the Materials Project"}, "ground_state": {"method": "r²SCAN", "program": "dft", "energy_above_hull_meV_per_atom": 35, "band_gap_eV": 3.28, "magnetic_order": "none"}, "notes_on_the_results": {"notes": ["The gap with spin–orbit coupling is HSE06's, less the 0.01 eV that the coupling takes from the gap in r²SCAN on this structure.", "The remaining notes are on the crystal's structure and ground state.", "Another structure of this formula, one from the Materials Project in space group P1 too but with its atoms arranged differently, lies 12 meV per atom below the crystal."], "on_the_method": {"known_error": "In our tests on 35 oxides of early transition metals to which it gave over 4 eV, HSE06's gap was always wider than the measured one, mostly an edge of absorption, by 1.0 eV on average."}}, "run_times": {"this_property": ["HSE06 single point with band energies (41 atoms, 12 k-points, bands at 8 k-points): 2.3 min on 16 vCPUs (AMD EPYC).", "r²SCAN+SOC single point with band energies (41 atoms, 18 k-points, with a search for the band edges over many further k-points): 5.6 min on 16 vCPUs (AMD EPYC).", "Together these used 2.1 vCPU-hours.", "Of these, the runs added for a study of the band edges with spin–orbit coupling (methods run: r²SCAN+SOC) used 90 vCPU-minutes.", "A calculation may also rest on runs that weren't added for it."]}}